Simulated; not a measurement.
{"formula": "Fe4Ge", "space_group": "I4/m", "property": "magnetocrystalline anisotropy and orbital moments", "method": {"name": "r²SCAN with spin–orbit coupling, in the projected form, by second variation, summed by tetrahedra, without the spins' canting", "program": "dft", "known_error": "On 20 ferromagnetic metals in our tests, given their measured structures and orders, it had the measured easy direction for 16 and the anisotropy constant within a factor of two for 10, but another order can reverse its sign. r²SCAN has no unique form for spins that can tilt. On 60 random magnets with small cells, in the DFT code but with smearing, older PAW data and coarser k-meshes, the spin–orbit part in its multicollinear form, which we trust less, differed from the projected form's by a median of 21%, and had the other sign for 6."}, "notes": ["The anisotropy field is 2K/M, the magnetic hardness is √(K/μ₀M²), and the bound on the energy product is for a coercivity as large as that field.", "The anisotropy is for 0 K, and includes the dipolar energy. We haven't tested the orbital moments against measurements.", "The remaining notes are on the crystal's structure and ground state.", "r²SCAN puts the magnetic metals Cr, Fe and Co too low in energy beside many of their compounds, so one that has been made can seem unstable, most of all where that element is among its competing phases.", "r²SCAN can give a metal moments that are too large, or that the real one lacks, and can choose the wrong order."], "values": {"anisotropy_constant_MJ_per_m3": 1.51, "anisotropy_energy_meV_per_magnetic_atom": 0.14, "easy_axis": "c", "direction_is_clear_of_the_k_point_error": true, "anisotropy_field_T": 1.9, "magnetic_hardness_parameter": 0.7, "bound_on_the_energy_product_kJ_per_m3": 776, "spin_magnetisation_T": 1.98, "orbital_moments_μB": {"spins along c": {"Fe": 0.068}, "spins along a": {"Fe": 0.058}}}, "structure": {"cell": {"a": 6.333, "c": 3.029}, "sites": [["Fe", "8h", 0.1934, 0.3941, 0], ["Ge", "2a", 0, 0, 0]], "relaxed_in": "r²SCAN", "starting_structure": "a calculated one from the Alexandria database"}, "ground_state": {"method": "r²SCAN", "program": "dft", "energy_above_hull_meV_per_atom": 36, "magnetic_order": "ferromagnetic"}, "notes_on_the_results": {"notes": ["Spin–orbit coupling is added to the collinear state by second variation. In r²SCAN the spin moments within atomic spheres are Fe 2.71, Ge −0.10 μB.", "The easy axis is c. Spins at right angles to it, along a, cost 0.143 meV per magnetic atom more, so K = 1.51 MJ/m³, to within about 0.02 from the k-points and how they are summed.", "In meV per magnetic atom, the energy along a less that along c is made of +0.135 from spin–orbit coupling in second variation with smearing, −0.002 from removing the smearing and +0.010 from the dipolar fields between the atoms (without a sample's shape). Half the change in each element's spin–orbit energy is Fe +0.138, Ge −0.004. That splits what two elements cause together equally between them, and would add up to the first part if second order were exact.", "Orbital moments are means over a site's atoms, projected on orthogonalised (Löwdin) atomic orbitals, in second variation, and positive where parallel to the atom's spin.", "The dipolar part is summed over the spin density of the run without spin–orbit coupling. It leaves out each atom's field on itself, taking an atom to be all the points that lie nearest to it.", "In its projected form, r²SCAN sees the spin density only along the direction that is being tested, so a tilt of the spins away from that direction has no exchange field. Symmetry lets the spins cant when they lie along some of these directions. The projected form leaves out the energy of that canting, which can exceed the whole anisotropy, and reverse its sign.", "The finest k-mesh has 5,184 points. The directions' energies are summed on it by tetrahedra, which have no smearing but converge more slowly with the k-mesh. The density, the spin and orbital moments and the elements' shares have a Gaussian smearing of 0.1 eV. The PAW data and the cutoff, of 561 eV, are the defaults of the DFT code.", "The remaining notes are on the crystal's structure and ground state.", "Another structure of this formula, one built by analogy with a form of Pd₄Ge, in space group P-1, lies 31 meV per atom below the crystal."]}, "run_times": {"this_property": ["r²SCAN single point (5 atoms, 648 k-points, spin-polarised): 26 s on 4 vCPUs (Intel Xeon).", "NumPy and SciPy, dipolar sum over the spin density: 4 s on 4 vCPUs (Intel Xeon).", "r²SCAN single point with force-theorem magnetic anisotropy, continued from the converged state (5 atoms, 648 k-points, 5,184-point k-mesh for the non-self-consistent bands, spin-polarised): 4.4 min on 4 vCPUs (Intel Xeon).", "Together these used 20 vCPU-minutes."]}}